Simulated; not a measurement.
{"formula": "FrRbNaSb", "space_group": "P-3m1", "property": "Mössbauer parameters", "of": {"nucleus": "121Sb"}, "method": {"name": "r²SCAN+rVV10", "program": "dft", "known_error": "In our tests its isomer shifts missed 16 measured ones by 0.5 mm/s on average, and its quadrupole couplings missed 83 measured ones of various elements, three of them Sb's, by 10% in the median."}, "notes": ["The parameters are for atoms at rest. Velocities are for the γ ray of 37.13 keV. The coupling is eQVzz, for the ground level's tabulated quadrupole moment Q of −543 mb (Stone, IAEA, INDC(NDS)-0833, 2021).", "The isomer shift is against InSb, from the density at the nucleus by a straight line that is fitted to the measured shifts of 16 sites. In our tests that line put InSb itself at +0.47 mm/s, and not at zero. How well it ranks similar crystals hasn't been tested.", "Spin–orbit coupling is left out, which can move the gradients at and beside Sb. In our tests it moved some heavy elements' by next to nothing, and Bi's in Bi₂Se₃ by over half.", "The remaining notes are on the crystal's structure and ground state.", "Nearly all the compounds of Fr from which the hull is built are copies of like elements' compounds, so a missing competing phase is likelier than usual.", "Without spin–orbit coupling, a narrow gap in r²SCAN+rVV10 of a compound of Sb, Te, Hg or Tl can be too wide as well as too narrow.", "With spin–orbit coupling a gap in r²SCAN+rVV10 is usually too narrow, so it needn't be nearer the real one than the gap without."], "structure": {"cell": {"a": 5.72, "c": 12.375}, "sites": [["Fr", "2d", "1/3", "2/3", 0.0953], ["Rb", "2d", "1/3", "2/3", 0.4192], ["Na", "2c", 0, 0, 0.2717], ["Sb", "2d", "1/3", "2/3", 0.732]], "relaxed_in": "r²SCAN+rVV10", "starting_structure": "a guess, made by putting other elements into another crystal's structure, with its cell estimated from like compounds, by learned potentials and a fit to DFT's volumes"}, "values": {"sites": {"Sb": {"isomer_shift_mm_per_s": 0.86, "quadrupole_coupling_mm_per_s": 0.16, "Vzz_1e21_V_per_m2": -0.36, "asymmetry": 0, "Vzz_axis": "along c"}}}, "ground_state": {"method": "r²SCAN+rVV10", "program": "dft", "energy_above_hull_meV_per_atom": 4, "magnetic_order": "none"}, "notes_on_the_results": {"notes": ["By Löwdin's projections, Sb's valence shell holds 1.79 s and 4.73 p electrons, of which the p orbital along the axis of Vzz holds 1.60 electrons, and the two across it 1.57 each on average. These counts move charge from anions to cations, so they compare only between sites with like neighbours, and to about 0.03 electron. In our tests an imbalance of under 0.2 electron followed the gradient poorly. In a few test crystals an s electron was worth about −19 mm/s of shift, and a p electron +1."]}, "run_times": {"this_property": ["r²SCAN+rVV10 single point with electric field gradients (8 atoms, 144 k-points): 49 s on 4 vCPUs (Intel Xeon).", "r²SCAN+rVV10 single point (8 atoms, 144 k-points): 50 s on 4 vCPUs (Intel Xeon).", "Together these used 6.6 vCPU-minutes."]}}